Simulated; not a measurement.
{"formula": "Ra3Fe2O6", "space_group": "I4/mmm", "property": "magnetic ground state among collinear orders", "method": {"name": "r²SCAN+U (U = 2.5 eV on Fe)", "program": "dft", "known_error": "On oxides and halides with a U in our tests, it told rightly whether a magnet has a net moment or is an antiferromagnet in 158 of 184, missed measured ordered moments by 0.3 μB on average, and gave an order to 10 of 11 that really have none."}, "notes": ["The moments are spins alone, and a site's is that within a sphere whose radius is about 0.4 of its atom's shortest bond.", "A label such as O1 counts that element's sites, in the structure's order.", "The values with spin–orbit coupling rest on a further run, with no atom moved and the spins started along c. All the others leave it out.", "Nearly all the compounds of Ra from which the hull is built are copies of like elements' compounds, so a missing competing phase is likelier than usual.", "In our tests on oxides, the gap in r²SCAN with a U missed measured ones by 0.5 eV on average, and was about as often too wide as too narrow."], "caution": "Some of these results are doubtful; see the notes after them.", "structure": {"cell": {"a": 4.061, "c": 22.281}, "sites": [["Ra", "2a", 0, 0, 0], ["Ra", "4e", 0, 0, 0.1809], ["Fe", "4e", 0, 0, 0.3962], ["O", "4e", 0, 0, 0.3116], ["O", "8g", 0, 0.5, 0.0881]], "relaxed_in": "r²SCAN+U (U = 2.5 eV on Fe)", "starting_structure": "a guess, made by putting other elements into another crystal's structure, with its cell estimated from like compounds, by learned potentials and a fit to DFT's volumes"}, "values": {"magnetic_order": "antiferromagnetic", "kind_of_order_is_decided_in_this_method": true, "net_moment_μB_per_formula_unit": 0.0, "site_moments_μB": {"Fe": [3.72, -3.72], "O1": [0.21, -0.21]}, "with_spin_orbit": {"sizes_of_spin_moments_μB": {"Fe": 3.71, "O": {"from": 0.0, "to": 0.21}}}, "without_it_on_the_same_k_points": {"sizes_of_spin_moments_μB": {"Fe": 3.72, "O": {"from": 0.0, "to": 0.21}}}, "list_of_orders": [{"order": "the ground state's order (spins opposed in all of the Fe–Fe pairs at 4.08 Å, all at 4.62 Å and half at 7.10 Å)", "energy_meV_per_magnetic_atom": -148}, {"order": "spins opposed in all of the Fe–Fe pairs at 4.08 Å, none at 4.62 Å and half at 7.10 Å", "energy_meV_per_magnetic_atom": -147}, {"order": "spins opposed in half of the Fe–Fe pairs at 4.08 Å, all at 4.62 Å and half at 7.10 Å", "energy_meV_per_magnetic_atom": -85}, {"order": "spins opposed in half of the Fe–Fe pairs at 4.08 Å, none at 4.62 Å and half at 7.10 Å", "energy_meV_per_magnetic_atom": -83}, {"order": "parallel spins", "energy_meV_per_magnetic_atom": 0}]}, "ground_state": {"method": "r²SCAN+U", "program": "dft", "energy_above_hull_meV_per_atom": 0}, "notes_on_the_results": {"notes": ["By their coarse meshes of k-points, the list's energies can be several meV off.", "Spins are opposed in all of the Fe–Fe pairs at 4.06 Å and in all at 4.63 Å. The pairs that O bridges at over 140° are Fe–O–Fe at 4.06 Å (160°), all opposed.", "This is the lowest state found from nine collinear starts. The list's distances and energies, per Fe, are from rougher runs with fewer k-points, on the structure relaxed from parallel spins. With the two compared states relaxed and with the full k-points, this state lies 152 meV per Fe below parallel spins. The list leaves out further states, from −3.9 up."]}}